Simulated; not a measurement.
{"formula": "SiSeBr", "space_group": "P2/m", "property": "relaxed structure and formation energy", "method": {"name": "r²SCAN+rVV10", "program": "dft", "known_error": "On crystals of molecules or chains in our tests, it missed measured formation enthalpies by 0.07 eV per atom and volumes by 3% on average. Its competing phases and elements may have used any of our builds. Put on one zero, their energies agreed within 0.13 meV per atom in nine of ten, but about one magnetic run in fifty ended in another state."}, "notes": ["DFT took every step of the relaxation. No distortion of lower symmetry was looked for, except any that an order of spins or orbitals brings, so the crystal may be unstable against one.", "The hull is built from a list of measured and predicted phases of these elements, in the same method. Most of those were relaxed by a learned potential and then loosely by DFT, which in a few left the potential's cell as it was.", "Our list of phases has no other structure of this formula, so none was compared.", "The gap in r²SCAN+rVV10 is typically 20 to 30% too narrow, by our tests."], "caution": "Some of these results are doubtful; see the notes after them.", "structure": {"cell": {"a": 6.745, "b": 3.543, "c": 7.561, "beta": 107.8}, "sites": [["Si", "2m", 0.0427, 0, 0.1615], ["Se", "2n", 0.2549, 0.5, 0.2883], ["Br", "2m", 0.2524, 0, 0.7693]], "relaxed_in": "r²SCAN+rVV10", "before_relaxation": {"source": "a calculated one from the Alexandria database", "space_group": "P-1", "cell": {"a": 3.583, "b": 7.564, "c": 8.183, "alpha": 76.75, "beta": 89.89, "gamma": 86.84}, "sites": [["Si", "2i", 0.0009, 0.4868, 0.1463], ["Se", "2i", 0.4795, 0.6862, 0.7259], ["Br", "2i", 0.0323, 0.2329, 0.8097]]}}, "values": {"formation_energy_eV_per_atom": -0.597, "energy_above_hull_meV_per_atom": 25, "cohesive_energy_eV_per_atom": 3.6, "band_gap_eV": 2.24, "gap_is_direct": false, "least_direct_gap_eV": 2.4, "density_g_per_cm3": 3.61, "volume_Å3_per_atom": 28.67, "magnetic_order": "none", "dimensions_of_bonding": 1, "is_polar": false, "nearest_neighbours_Å": {"Si–Br": 2.21, "Si–Se": 2.29}, "neighbours": {"Si": "1 Br at 2.21 Å, 2 Se at 2.29 Å and 1 Si at 2.33 Å [SiBrSe₂, with angles of 101 and 113°]", "Se": "2 Si at 2.29 Å (101° apart)", "Br": "1 Si at 2.21 Å"}, "lowest_mixture_of_other_formulas": [{"formula": "SiSe2", "space_group": "P2_1/c", "share_of_atoms": 0.5, "formation_energy_eV_per_atom": -0.504, "structure_is_by_analogy": true}, {"formula": "SiBr4", "space_group": "Pa-3", "share_of_atoms": 0.417, "formation_energy_eV_per_atom": -0.888, "structure_is_from": "the Materials Project"}, {"formula": "Si", "share_of_atoms": 0.083}], "energy_above_that_mixture_meV_per_atom": 25, "lower_form_from_a_second_start": {"space_group": "P2/m", "cell": {"a": 6.432, "b": 3.544, "c": 7.531, "beta": 98.05}, "sites": [["Si", "2m", 0.041, 0, 0.3541], ["Se", "2n", 0.2527, 0.5, 0.3065], ["Br", "2m", 0.2602, 0, 0.8297]]}}, "notes_on_the_results": {"notes": ["The crystal's relaxation began in space group P-1 with 6 atoms in the primitive cell, and ended within 0.03 Å of the higher symmetry of space group P2/m.", "Through its 2 Se and 1 Br, Si shares corners with 2 Si (Si–Se–Si 101°).", "The strongest bonds, judged by their lengths, form chains, and the shortest contact between those is Se–Se at 3.83 Å.", "Started from a learned potential's guess instead, DFT relaxes the crystal into another form, with space group P2/m and 28.33 Å³ per atom, which is 3 meV per atom lower.", "Neighbours in that form: Si has 1 Br at 2.22 Å, 2 Se at 2.29 Å and 1 Si at 2.33 Å [SiBrSe₂, with angles of 101 and 113°]. Se has 2 Si at 2.29 Å (101° apart). Br has 1 Si at 2.22 Å.", "In that form the strongest bonds, judged by their lengths, form chains, and the shortest contact between those is Br–Br at 3.73 Å.", "The other values and the later notes are of the crystal, and not of that form.", "The formation energy is relative to diamond Si, trigonal Se and solid Br₂.", "The SiSe₂ in the mixture lies 15 meV per atom below a measured form, which is in space group Ibam (COD 2107125).", "No moments survive from a start with parallel spins.", "The band gap is indirect, from the zone-boundary point k = (0, 0, 0.5) to the zone-boundary point k = (0.5, 0.5, 0). The least direct gap lies at the zone-boundary point k = (0, 0, 0.5). Here k is in the reciprocal axes of the conventional cell."]}, "run_times": {"relaxation_and_ground_state": ["The learned potential PET-MAD, first guess at the structure, which DFT may not use (6 atoms): 20 s on 4 vCPUs (AMD EPYC).", "r²SCAN+rVV10 single point, 2 runs (6 atoms, spin-polarised): 14 s (48 k-points) and 17 s (60 k-points) on 4 vCPUs (Intel Xeon).", "r²SCAN+rVV10 relaxation, 5 runs (6 atoms): from 5 s (60 k-points, 6 steps) to 20 s (60 k-points, 12 steps) on 16 vCPUs, summing to 63 s.", "r²SCAN+rVV10 relaxation, 2 runs (6 atoms): 15 s (36 k-points, 5 steps) and 18 s (30 k-points, 9 steps) on 4 vCPUs (Intel Xeon).", "r²SCAN+rVV10 single point with band energies (6 atoms, 60 k-points, bands at 200 k-points): 6 s on 16 vCPUs (Intel Xeon).", "r²SCAN+rVV10 single point with band energies (6 atoms, 60 k-points, bands at 59 k-points): 14 s on 4 vCPUs (Intel Xeon).", "Together these used 25 vCPU-minutes."]}}